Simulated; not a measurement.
{"material": "amorphous Ni₃₄Zr₂₅Ti₂₄P₁₇", "nominal_atomic_percent": {"Ni": 34.0, "P": 17.0, "Ti": 24.0, "Zr": 25.0}, "how_its_cells_were_made": "The learned potential PET-MAD-S 1.6 cooled 6 melts of about 100 atoms (starting temperature 2200 to 2400 K) at 24 to 27 K/ps, with its pressure corrected to DFT's, to 45% of their starting temperature, and then to 300 K in a few ps. VASP, in r²SCAN at one k-point, without spin, then relaxed each glass's atoms and volume at 0 K. So fast a quench leaves more disorder than a real glass has, and the composition may really crystallise or unmix.", "cell": "Number 5 of 6. One cell's values scatter about the glass's.", "atoms_in_the_cell": {"Ni": 33, "P": 16, "Ti": 23, "Zr": 24}, "structure": {"method": "A learned potential's quench, relaxed in r²SCAN by VASP.", "cubic_cell_side_angstrom": 11.372, "positions_angstrom": {"Ni": [[5.38, 1.68, 3.1], [5.08, 9.42, 6.29], [2.37, 7.78, 8.45], [4.32, 9.22, 3.91], [1.41, 8.21, 11.34], [5.38, 5.7, 2.36], [3.61, 10.2, 11.3], [5.44, 4.04, 4.12], [6.86, 9.15, 3.13], [8.18, 7.18, 4.26], [5.59, 3.4, 6.54], [6.59, 5.44, 5.82], [3.22, 6.36, 1.06], [9.62, 2.37, 5.15], [3.31, 10.86, 5.56], [0.53, 9.51, 1.87], [3.67, 5.72, 8.95], [3.21, 0.82, 9.77], [7.91, 8.57, 0.39], [3.47, 6.93, 3.45], [5.14, 10.7, 2.05], [1.31, 2.29, 1.79], [8.03, 7.03, 6.82], [9.82, 8.89, 7.19], [6.13, 7.0, 10.7], [1.8, 9.2, 4.04], [0.71, 4.62, 1.19], [0.01, 2.98, 10.99], [8.26, 10.89, 0.89], [1.4, 1.33, 5.99], [2.04, 3.78, 5.42], [1.38, 10.04, 9.66], [2.92, 9.0, 1.88]], "P": [[1.86, 5.89, 4.67], [2.91, 0.71, 7.41], [6.38, 9.68, 8.27], [8.94, 2.83, 3.08], [9.66, 1.96, 10.03], [10.09, 9.71, 5.08], [10.35, 11.03, 1.68], [0.96, 3.81, 9.04], [10.69, 10.19, 8.65], [7.75, 5.15, 10.91], [4.8, 2.51, 9.85], [9.87, 6.28, 2.79], [6.63, 0.86, 1.38], [10.14, 6.74, 7.57], [1.84, 2.17, 3.91], [7.65, 0.51, 6.14]], "Ti": [[5.67, 11.19, 4.58], [5.13, 8.15, 1.65], [6.71, 3.4, 1.94], [0.01, 3.06, 6.77], [9.48, 4.41, 1.18], [10.23, 9.67, 11.03], [1.52, 5.8, 10.63], [5.72, 7.24, 4.41], [3.99, 2.08, 5.21], [8.41, 11.09, 8.9], [7.9, 4.99, 3.71], [3.77, 7.72, 10.51], [3.05, 0.03, 3.09], [4.32, 1.41, 0.67], [3.06, 7.94, 5.81], [4.06, 5.18, 5.76], [10.2, 6.92, 0.22], [0.07, 7.83, 9.24], [9.92, 1.84, 1.1], [10.11, 0.3, 6.54], [7.54, 6.61, 1.59], [7.08, 2.55, 4.95], [2.41, 3.09, 11.02]], "Zr": [[1.44, 0.13, 0.45], [9.41, 8.83, 2.63], [8.19, 7.8, 9.32], [5.34, 7.18, 7.67], [1.09, 9.93, 6.66], [11.27, 4.12, 3.74], [0.52, 1.15, 8.89], [3.73, 9.88, 8.5], [3.28, 4.02, 2.62], [8.45, 0.25, 3.58], [9.06, 4.79, 6.27], [7.25, 2.32, 10.66], [3.19, 3.24, 7.96], [1.08, 7.0, 2.31], [6.1, 10.25, 10.8], [4.91, 4.77, 11.22], [5.61, 0.96, 7.78], [10.92, 7.26, 5.09], [7.58, 9.32, 5.87], [0.22, 0.13, 3.87], [8.48, 2.38, 7.79], [9.94, 4.76, 9.37], [1.21, 5.75, 7.27], [6.52, 4.6, 8.53]]}}, "density": {"method": "The volume that VASP's r²SCAN gave after the learned potential's quench.", "known_error": "Against 31 measured amorphous metals it was 3% high on average, and its root-mean-square error in a change was 9%.", "g_per_cm3": 6.46}, "resistivity": {"method": "Calculated by the Kubo–Greenwood formula, in r²SCAN without spin, by our plane-wave PAW DFT code, at 500 eV on a shifted 3×3×3 mesh. The formula's delta function is broadened to a half-width of 0.1 eV at 1/e of its height. The conductivity is averaged over the axes. The structure is VASP's relaxed one, with no thermal motion, so the temperature enters only by the Fermi function. Spin–orbit coupling, localisation beyond the cell, and a real sample's impurities, voids and surfaces are left out.", "known_error": "It narrowly missed our bar on 93 measured amorphous metals with under 40% of Mn, Fe and Co. It was about 10% low on average, and the root-mean-square error of the logarithm was 26% (32% among films), against 53% for one constant. By a split made afterwards, the 71 that are based on transition metals give 21% against 28%, with 83% of clearly different pairs in the right order, where our bar is 85%. All ten that measure over 300 µΩ cm came out at 0.4 to 0.7 of that. Only one of the 93 held nitrogen, and none was a boride or phosphide of an early transition metal.", "cautions": ["Some of these results are doubtful; see the notes after them."], "at_300_k_microohm_cm": 220.0, "at_other_broadenings_microohm_cm": {"0.05 eV": 231.0, "0.2 eV": 206.0, "0.4 eV": 196.0}, "notes_on_the_results": {"cautions": ["In this cell, the program found no broadening at which the conductivity is level at 300 K.", "The ten checked alloys that were calculated at over 200 µΩ cm came out at 0.5 to 1.4 of their measured values, and mostly too low."]}}, "density_of_states": {"method": "Our sums over the same levels, in r²SCAN without spin, by our plane-wave PAW DFT code, each broadened by exp(−x²/s²) with s = 0.15 eV, and counting both spins.", "known_error": "It wasn't checked against measurements. A measured Sommerfeld coefficient is larger than the bare one, by the electrons' coupling to vibrations and spins.", "at_the_fermi_level_per_ev_and_atom": 0.77}, "run_times": ["r²SCAN ground state and Kubo–Greenwood sums in our DFT code (96 atoms): 244 s on 16 vCPUs (AMD EPYC)."]}